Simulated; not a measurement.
{"formula": "K2ZrI4Cl2", "space_group": "C2/m", "property": "spin–orbit splittings at the band edges", "method": {"name": "r²SCAN with spin–orbit coupling", "program": "dft", "known_error": "In our tests on 11 semiconductors with no atom heavier than tellurium, r²SCAN's split-off energies were typically 5% under the measured ones (in Carrier and Wei, arXiv:cond-mat/0403409), while its gaps are usually too narrow, and its spin splittings have had only one test against measurement (Sakano et al., arXiv:1205.3005)."}, "notes": ["The bands, and so the gap, were made self-consistent with spin–orbit coupling, with no atom moved.", "The crystal has an inversion, which with time reversal keeps every level twofold, so no band's spins are split.", "Coordinates of k are in the reciprocal axes of the conventional cell.", "The remaining notes are on the crystal's structure and ground state.", "The gap of a halide in r²SCAN+rVV10 is typically 25 to 35% too narrow, by our tests."], "structure": {"cell": {"a": 12.801, "b": 8.094, "c": 8.051, "beta": 129.01}, "sites": [["K", "4i", 0.2501, 0, 0.7927], ["Zr", "2a", 0, 0, 0], ["I", "8j", 0.0366, 0.2507, 0.2858], ["Cl", "4i", 0.2411, 0, 0.1828]], "relaxed_in": "r²SCAN+rVV10", "starting_structure": "a calculated one from the Alexandria database"}, "values": {"r²SCAN_gap_without_the_coupling_eV": 2.03, "r²SCAN_gap_with_the_coupling_eV": 1.96, "valence_top_at": "near k = (0.17, 0, 0)", "conduction_bottom_at": "zone-boundary point k = (1, 0, 0)", "valence_spin_splitting_meV": 0, "valence_spin_splitting_coefficient_α_eV_Å": 0, "conduction_spin_splitting_meV": 0, "conduction_spin_splitting_coefficient_α_eV_Å": 0}, "ground_state": {"method": "r²SCAN+rVV10", "program": "dft", "energy_above_hull_meV_per_atom": 17, "magnetic_order": "none"}, "notes_on_the_results": {"notes": ["Without the coupling, neither edge is a threefold level that lies clear of the other bands, so no split-off energy is given."]}, "run_times": {"this_property": ["r²SCAN single point, 2 runs (9 atoms): 8 s (3×3×3 k-mesh) and 19 s (5×5×5 k-mesh) on 4 vCPUs (Intel Xeon).", "r²SCAN single point with band energies, 2 runs (9 atoms, 3×3×3 k-mesh): 14 s (bands at 24 k-points) and 25 s (bands at 69 k-points) on 4 vCPUs (Intel Xeon).", "r²SCAN+SOC single point with band energies (9 atoms, 3×3×3 k-mesh, with a search for the band edges over many further k-points): 6 s on 16 vCPUs (AMD EPYC).", "Together these used 6.0 vCPU-minutes."]}}